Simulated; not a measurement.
{"material": "amorphous Sn₃₉Zn₃₁Ge₃₀ oxide", "family": "amorphous oxide semiconductors", "design": {"base": "Zn", "second": "Sn", "second_percent": 39, "third": "Ge", "third_percent": 30, "fourth": null, "fourth_percent": 0}, "nominal_atomic_percent": {"Ge": 11.15, "O": 62.83, "Sn": 14.5, "Zn": 11.52}, "method": "One cell of this glass, which learned potentials quenched from the melt and DFT then relaxed. One cell's values scatter about the glass's. Springs kept the hot anions from pairing. So fast a quench leaves more disorder than a real glass has, and the composition may really crystallise or unmix. VASP then calculated the cells in r²SCAN+rVV10 at one k-point, without spin. A cell counts as relaxed if no force is over 0.15 eV/Å. A learned potential proposes how the ions follow a strain or a field, and directions in which it slides are pinned. That can leave one cell's modulus a fifth too high. The moduli are Voigt's averages, an upper bound. Neighbours are counted within 1.32 times the cation's usual distance to its three nearest anions, and their means are over the cations. The mean bond length averages each kind of bond's median. The formation energy is from the elements' crystals and molecules, whose runs had their own cutoff and k-meshes, with no correction. The electrons' responses are plain r²SCAN's. ε∞ is from our DFT code, by perturbation theory on a 3×3×3 mesh, with the cells as VASP had relaxed them. The ions' part of κ is VASP's, with Born charges from a finite field at one k-point. The spectrum is VASP's, of independent electrons on a 3×3×3 mesh, with the empty bands raised by HSE06's shift. Tauc's line is fitted where α is 30,000 to 200,000 per cm, and no gap is given where it ends well below the cells' lowest transitions. The index is at 633 nm, from our DFT code's ε∞, with that spectrum's dispersion.", "check_against_measurements": {"summary": "Against measurements on dense films and bulk glasses of oxides and oxynitrides, this method's mean error, and its root-mean-square error in a change, were: density 1% low and 5% (45 cases); Young's modulus 18% low and 21% (29 cases); index 1% high and 3% (34 cases); dielectric constant κ 3% low and 37% (76 cases); Tauc gap 13% low and 23% (31 cases, and 1 with no value). Over amorphous materials of all sorts, they were 1% high and 2% for 50 bond lengths, and 1% high and 13% for 53 coordination numbers. No formation energy or thermal conductivity was compared. Those cases had ε∞ from VASP's finite field at one k-point, so the index and κ with our DFT code's ε∞ haven't been compared with measurements.", "properties": {"density": {"bar": "met", "least_change_taken_as_resolved": "12%"}, "Young's modulus": {"bar": "missed, with an error in a change of 21% (23% among films), against a bar of 11% and 64% for predicting no change", "least_change_taken_as_resolved": "26%"}, "refractive index": {"bar": "missed, with an error in a change of 4.1% among films, against a bar of 3.5% and 19% for predicting no change", "least_change_taken_as_resolved": "7%"}, "dielectric constant κ": {"bar": "missed, with an error in a change of 37% (45% among films), against a bar of 15% and 90% for predicting no change", "least_change_taken_as_resolved": "57%"}, "mean bond length": {"bar": "missed, with an error in a change of 2.7% among films, against a bar of 2% and 22% for predicting no change", "least_change_taken_as_resolved": "4%"}, "mean coordination number": {"bar": "missed, with an error in a change of 13% (15% among films), against a bar of 10% and 69% for predicting no change", "least_change_taken_as_resolved": "17%"}}}, "atoms_in_the_cell": {"Ge": 11, "O": 64, "Sn": 15, "Zn": 12}, "density_g_per_cm3": 5.481, "youngs_modulus_gpa": 87.026, "mean_coordination": 4.895, "mean_bond_length_angstrom": 1.974, "formation_energy_ev_per_atom": -1.689, "static_dielectric_constant": 13.945, "refractive_index": 1.978, "bulk_modulus_gpa": 73.998, "shear_modulus_gpa": 33.369, "electronic_dielectric_constant": 3.756, "hse06_gap_between_levels_at_gamma_ev": 2.622, "failures": [], "structure_from_the_learned_potential": {"cubic_cell_side_angstrom": 11.017, "positions_angstrom": {"Ge": [[5.222, 7.456, 0.794], [1.847, 2.887, 9.812], [5.63, 4.416, 8.299], [1.631, 7.928, 7.765], [3.871, 1.972, 7.706], [9.843, 2.413, 2.298], [1.526, 10.351, 5.848], [0.158, 0.215, 10.978], [1.063, 6.751, 2.664], [4.484, 9.867, 5.524], [9.674, 2.666, 10.06]], "O": [[6.968, 6.944, 0.938], [4.445, 5.889, 1.091], [0.369, 0.553, 6.297], [6.03, 10.676, 5.81], [2.024, 6.398, 7.073], [3.681, 4.934, 4.889], [10.832, 10.988, 1.639], [3.129, 3.029, 0.087], [8.069, 0.364, 7.29], [0.671, 2.586, 2.331], [5.813, 4.63, 10.073], [8.904, 10.257, 4.975], [0.784, 9.858, 10.124], [8.81, 6.553, 2.824], [1.361, 1.473, 10.849], [7.032, 7.966, 5.211], [0.077, 3.042, 9.076], [5.279, 8.28, 2.405], [8.455, 1.278, 2.007], [4.21, 8.177, 5.634], [9.761, 0.829, 10.045], [0.476, 7.243, 8.953], [3.852, 10.806, 10.214], [8.147, 5.035, 5.248], [1.888, 4.644, 9.641], [6.908, 4.175, 1.499], [4.533, 2.13, 6.069], [6.18, 9.12, 7.901], [4.108, 3.57, 8.352], [5.27, 0.986, 8.211], [9.281, 8.737, 10.482], [2.385, 1.756, 4.361], [1.269, 4.019, 6.605], [4.292, 10.419, 3.877], [9.937, 3.181, 0.668], [1.22, 5.655, 1.379], [7.7, 2.066, 5.053], [3.159, 10.677, 6.471], [1.508, 10.054, 4.097], [9.508, 6.136, 10.965], [9.818, 5.567, 7.858], [3.253, 8.276, 0.933], [2.59, 10.859, 1.746], [5.685, 2.837, 3.626], [9.765, 2.637, 6.78], [5.231, 8.316, 10.25], [8.946, 8.836, 7.856], [8.232, 3.527, 9.698], [0.863, 8.919, 6.583], [8.186, 9.058, 2.284], [6.003, 5.885, 3.782], [7.135, 10.92, 10.317], [2.263, 1.776, 8.355], [9.178, 3.735, 3.234], [0.156, 8.121, 2.059], [10.296, 1.186, 3.79], [3.573, 3.886, 2.432], [0.5, 5.986, 4.175], [2.648, 7.335, 3.329], [6.783, 3.437, 7.389], [7.572, 6.397, 9.2], [5.349, 1.899, 0.73], [5.414, 5.947, 7.486], [2.981, 8.563, 8.648]], "Sn": [[7.232, 4.003, 3.759], [9.409, 1.075, 5.651], [2.612, 9.273, 10.43], [7.106, 7.557, 3.223], [1.231, 0.783, 3.038], [6.518, 1.547, 6.552], [7.673, 9.462, 6.396], [3.857, 3.028, 4.289], [4.944, 3.864, 0.856], [0.736, 5.168, 8.147], [3.281, 9.174, 2.784], [9.407, 7.235, 9.062], [7.701, 5.192, 10.894], [9.384, 7.756, 1.23], [5.564, 10.282, 9.378]], "Zn": [[5.395, 6.622, 5.639], [5.99, 7.352, 8.669], [9.036, 10.635, 2.961], [1.901, 5.407, 5.385], [8.657, 4.211, 6.936], [9.712, 5.459, 4.202], [3.583, 1.125, 0.644], [8.693, 10.265, 9.288], [7.078, 1.202, 0.757], [1.798, 3.92, 1.546], [0.652, 2.317, 7.028], [4.058, 5.845, 3.107]]}}, "structure_relaxed_by_dft": {"cubic_cell_side_angstrom": 10.996, "positions_angstrom": {"Ge": [[5.214, 7.436, 0.784], [1.874, 2.873, 9.785], [5.567, 4.378, 8.282], [1.662, 7.915, 7.748], [3.837, 1.884, 7.654], [9.821, 2.425, 2.298], [1.531, 10.342, 5.842], [0.143, 0.221, 10.948], [1.038, 6.748, 2.665], [4.493, 9.854, 5.516], [9.655, 2.681, 10.02]], "O": [[6.961, 6.924, 0.918], [4.428, 5.872, 1.071], [0.364, 0.554, 6.302], [6.043, 10.658, 5.779], [2.06, 6.382, 7.065], [3.707, 4.939, 4.903], [10.797, 10.957, 1.634], [3.144, 3.019, 0.091], [8.062, 0.357, 7.292], [0.668, 2.576, 2.286], [5.793, 4.602, 10.049], [8.903, 10.225, 4.969], [0.774, 9.851, 10.071], [8.785, 6.551, 2.841], [1.349, 1.479, 10.836], [6.991, 7.952, 5.216], [0.098, 3.063, 9.063], [5.264, 8.263, 2.399], [8.435, 1.281, 2.029], [4.171, 8.167, 5.622], [9.733, 0.844, 10.003], [0.504, 7.24, 8.947], [3.842, 10.791, 10.2], [8.12, 5.023, 5.268], [1.935, 4.639, 9.619], [6.904, 4.167, 1.491], [4.531, 2.115, 6.034], [6.172, 9.093, 7.871], [4.073, 3.484, 8.332], [5.263, 0.943, 8.175], [9.274, 8.735, 10.465], [2.368, 1.766, 4.346], [1.268, 4.016, 6.586], [4.301, 10.404, 3.862], [9.85, 3.197, 0.661], [1.203, 5.645, 1.381], [7.694, 2.05, 5.032], [3.17, 10.694, 6.472], [1.515, 10.033, 4.09], [9.497, 6.128, 10.946], [9.825, 5.57, 7.834], [3.239, 8.262, 0.932], [2.583, 10.838, 1.742], [5.685, 2.836, 3.625], [9.725, 2.622, 6.808], [5.232, 8.298, 10.222], [8.95, 8.81, 7.831], [8.238, 3.567, 9.606], [0.879, 8.898, 6.565], [8.139, 9.053, 2.281], [5.984, 5.87, 3.764], [7.118, 10.889, 10.299], [2.237, 1.724, 8.338], [9.172, 3.758, 3.234], [0.138, 8.126, 2.06], [10.291, 1.203, 3.798], [3.565, 3.877, 2.436], [0.496, 5.99, 4.191], [2.634, 7.317, 3.326], [6.744, 3.425, 7.365], [7.567, 6.385, 9.161], [5.356, 1.887, 0.75], [5.344, 5.916, 7.478], [3.007, 8.567, 8.634]], "Sn": [[7.23, 4.007, 3.751], [9.398, 1.072, 5.649], [2.593, 9.265, 10.412], [7.079, 7.553, 3.238], [1.22, 0.782, 3.024], [6.514, 1.542, 6.537], [7.67, 9.433, 6.387], [3.856, 3.026, 4.284], [4.942, 3.853, 0.854], [0.761, 5.164, 8.143], [3.27, 9.156, 2.788], [9.408, 7.227, 9.048], [7.692, 5.179, 10.858], [9.339, 7.751, 1.231], [5.55, 10.244, 9.36]], "Zn": [[5.314, 6.561, 5.622], [5.972, 7.322, 8.631], [9.004, 10.618, 2.97], [1.914, 5.408, 5.373], [8.628, 4.209, 6.976], [9.69, 5.467, 4.24], [3.597, 1.119, 0.664], [8.675, 10.26, 9.248], [7.076, 1.172, 0.77], [1.799, 3.914, 1.525], [0.644, 2.319, 7.024], [4.035, 5.84, 3.081]]}}, "run_times": ["r²SCAN response to a field in our DFT code, 4 runs (97 to 102 atoms): 27 to 30 s each on one H100."]}